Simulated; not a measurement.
{"formula": "BaSr2Al2P4", "space_group": "C2/m", "property": "orbital make-up of the electronic states", "method": {"name": "r²SCAN+rVV10, with Löwdin's projections of the states", "program": "our DFT code", "known_error": "In our tests on 61 crystals, our DFT code and VASP agreed within 0.05 eV on a centre and 1 point on a share nine times in ten, but another choice of orbitals often changes a share by 10 to 60% of itself, and typically moves a centre by 0.1 eV, or by 0.3 for an early metal's d and 0.7 for a metal's p."}, "notes": ["Our DFT code projects the states on free atoms' orbitals, made orthogonal by Löwdin's method, and our own script averages over energy, so counts and shares are approximate.", "A shell's centre is the mean energy of the middle 80% of its filled states, over all its element's atoms, and its marks are the means around their 10% and 90% points. Its count includes its share of the bonds, so a formally empty shell has one too.", "Energies are from the valence-band top, and states are counted down to −17 eV. A shell may have gaps between its marks, so its centre is a mean and needn't be a level. Weight in a distant band can pull a mark far out, and the centre too.", "The shares of the highest filled and the lowest empty state are means over any states that are degenerate with them. Those within 0.3 eV can differ, since a flatter band nearby can outweigh that state.", "The rest of the states lies in shells that aren't named, such as most elements' outer s, or in no orbital, as between the atoms. Most metals' empty p shells aren't projected on, so their neighbours' counts and shares take in part of that weight.", "The empty d shells of Ba and Sr are projected on for the shares, and not for the counts.", "The d shells of Ba and Sr are wide enough to take in part of the neighbours' states, so their weight in the filled states can be too high.", "These states are calculated without spin–orbit coupling, which would split Ba 5p."], "caution": "The crystal's structure or ground state is in some doubt; see the notes after the results.", "values": {"filled_shells": {"Ba 5p": {"electrons_per_atom": 6.0, "centre_eV": -13.14, "lower_mark_eV": -13.4, "upper_mark_eV": -11.7}, "Al 3p": {"electrons_per_atom": 1.9, "centre_eV": null, "lower_mark_eV": null, "upper_mark_eV": -2.1}, "P 3p": {"electrons_per_atom": 4.5, "centre_eV": -2.29, "lower_mark_eV": -4.8, "upper_mark_eV": -0.7}}, "shares_within_0.3_eV_of_the_valence_band_top_percent": {"P 3p": 81, "Sr 4d": 9, "Al 3p": 2, "Ba 5d": 2, "the rest": 5}, "shares_within_0.3_eV_of_the_conduction_band_bottom_percent": {"Sr 4d": 32, "Al 3p": 26, "Ba 5d": 13, "P 3p": 4, "the rest": 25}, "shares_of_the_highest_filled_state_percent": {"P 3p": 85, "Sr 4d": 9, "Al 3p": 2, "the rest": 4}, "shares_of_the_lowest_empty_state_percent": {"Sr 4d": 33, "Al 3p": 23, "Ba 5d": 20, "P 3p": 2, "the rest": 22}}, "structure": {"cell": {"a": 16.608, "b": 4.011, "c": 8.479, "beta": 119.95}, "sites": [["Ba", "2a", 0, 0, 0], ["Sr", "4i", 0.1148, 0, 0.6508], ["Al", "4i", 0.3286, 0, 0.6201], ["P", "4i", 0.2246, 0, 0.2893], ["P", "4i", 0.4813, 0, 0.689]], "relaxed_in": "r²SCAN+rVV10", "starting_structure": "a calculated one from the Alexandria database"}, "ground_state": {"method": "r²SCAN+rVV10", "program": "our DFT code", "energy_above_hull_meV_per_atom": 120, "magnetic_order": "none"}, "notes_on_the_results": {"notes": ["Part of Al 3p lies far down, among the s bands, which pull its lower mark down to −11.1 eV, and can pull its centre too, which comes out at −5.57 eV, so neither is given as a value.", "The highest energy at which Ba 5p holds most of the states is −12.69 eV, and the next band begins 0.55 eV above that.", "The remaining notes are on the crystal's structure and ground state.", "At its size, the gap in r²SCAN+rVV10 is typically 20 to 40% too narrow, by our tests, and can be under half the real one."]}, "run_times": {"this_property": ["Our DFT code, r²SCAN+rVV10 single point with density of states, 2 runs (9 atoms, 256 k-points, 1,568-point k-mesh for the density of states): 34 s each on 16 vCPUs (AMD EPYC).", "Of these, the runs added for the analysis of the shells (methods run: r²SCAN+rVV10) used 9.1 vCPU-minutes.", "Of these, the runs added for the analysis of the band edges (methods run: r²SCAN+rVV10) used 9.1 vCPU-minutes.", "A calculation may also rest on runs that weren't added for it."]}}